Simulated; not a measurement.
{"formula": "TiCoIrIn", "space_group": "F-43m", "property": "Bader charges", "method": {"name": "r²SCAN, with Bader's analysis of the density", "program": "our DFT code", "known_error": "In our tests on over 100 crystals, our DFT code's and VASP's mean charges of an element differed by 0.01 e in the median, and by about 0.3 e at most, in perchlorates, where our DFT code's match a calculation with all the electrons."}, "notes": ["A Bader charge is not an oxidation state: in a salt it's usually smaller, and in an alloy it also counts how the atoms share the space.", "Our own script averages the atoms' charges, and gives any maximum of the density on a bond between two like atoms of a non-metal or metalloid to those atoms.", "Electrons between the atoms, as in an electride, count as an atom's unless the density has a maximum there.", "The values leave out spin–orbit coupling.", "The remaining notes are on the crystal's structure and ground state.", "r²SCAN puts the magnetic metals Cr, Fe and Co too low in energy beside many of their compounds, so one that has been made can seem unstable, most of all where that element is among its competing phases.", "r²SCAN can give a metal moments that are too large, or that the real one lacks, and can choose the wrong order."], "values": {"mean_charges_e": {"Ti": 1.49, "Co": -0.22, "Ir": -1.72, "In": 0.45}, "mean_basin_volumes_Å3": {"Ti": 9.6, "Co": 13.6, "Ir": 22.3, "In": 14.9}}, "structure": {"cell": {"a": 6.228}, "sites": [["Ti", "4a", 0, 0, 0], ["Co", "4c", 0.25, 0.25, 0.25], ["Ir", "4d", 0.75, 0.75, 0.75], ["In", "4b", 0.5, 0.5, 0.5]], "relaxed_in": "r²SCAN", "starting_structure": "a calculated one from the Open Quantum Materials Database"}, "ground_state": {"method": "r²SCAN", "program": "our DFT code", "energy_above_hull_meV_per_atom": 3, "magnetic_order": "antiferromagnetic"}, "run_times": {"this_property": ["Our DFT code, r²SCAN single point with Bader charges (8 atoms, 720 k-points, spin-polarised): 73 s on 4 vCPUs (AMD EPYC)."]}}